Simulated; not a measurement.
{"material": "amorphous Hf₂Nb₂O₉ on GaN", "family": "amorphous insulators on GaN and silicon carbide", "design": {"channel": "GaN", "host": "Hf", "guest": "Nb", "share": 0.5, "nitrogen": 0}, "what": "one periodic stack of amorphous Hf₂Nb₂O₉ and GaN(0001), with two interfaces", "formula": "Ga120Hf16Nb16H18N120O81", "method": "Quenched from the melt with the learned potential PET-MAD, and partly relaxed in r²SCAN with the channel's inner planes held. The barriers use this stack's line-up, HSE06 edges for the channel, and dielectric-dependent PBE0 edges for the vibrating glass. The channel is two mirrored halves, whose backs are capped with hydrogen and face each other across a gap.", "check_against_measurements": {"summary": "Barriers for holes were compared with 18 photoemission values from three groups, mostly of simple oxides on GaN. A change of insulator within one group's values was 0.63 eV off, against 1.03 eV for predicting no change, but among the metal oxides alone it was hardly better than predicting no change. Barriers for electrons failed the same check (1.6 eV off, no better than no change), and oxynitrides, the interface's own dipole and the other properties are unchecked.", "properties": {"barrier for holes": {"bar": "missed, with an error in a change of 0.63 eV, where 0.5 was allowed and predicting no change gives 1.03", "least_change_taken_as_resolved": "0.65 eV"}}, "failed": {"barrier for electrons": "an error in a change of 1.63 eV, against a bar of 0.50 and 1.60 for predicting no change"}}, "known_limit": "Against 12 measured cases on GaN and SiC, ten of this method's conduction edges were within about 0.8 eV, as often high as low. MgO's was about 3 eV too low, and that of an oxide of Al and Ti 1.5 eV too high. So a change in the barrier for electrons between insulators was no better than predicting none.", "caveats": ["By our own rule, a cell is partly crystallised if its cations' strongest Bragg peak is over half a perfect crystal's. Glassy ones have 0.15 to 0.4 of it, and some lie between.", "The hybrid's gaps of these glasses can miss those of real films by about 2 eV either way. Silica's is 9.9 eV against a measured 8.9 (Afanas'ev and Stesmans, 2000), and MgO's barriers on GaN are 2.3 eV for holes and 0.1 for electrons, against a measured 1.2 and 2.8 (Supardan and colleagues, 2019)."], "against_photoemission": "This very pair wasn't compared. In the check's HfO₂ on GaN, the barrier for holes is 0.31 eV above the median of 2 series of measurements (whose values span 1.3 eV). This design may miss by another amount.", "quench_ps": 13.8, "partly_crystallised": false, "strongest_bragg_peak_of_the_cations": 0.255, "barriers_ev": {"electrons": 0.847, "holes": 1.481}, "r2scan_gap_at_one_k_point_ev": 2.356, "largest_force_left_ev_angstrom": 0.043, "structure_from_learned_potential": {"lattice_angstrom": [[9.567, 5.524, 0.0], [-9.567, 5.524, 0.0], [0.0, 0.0, 47.192]], "sites_fractional": [["Ga", 0.9994, 0.5046, 0.5923], ["Ga", 0.1677, 0.836, 0.594], ["Ga", 0.002, 0.005, 0.5965], ["Ga", 0.1684, 0.336, 0.5946], ["Ga", 0.3315, 0.6708, 0.5927], ["Ga", 0.3316, 0.1657, 0.5924], ["Ga", 0.499, 0.5033, 0.594], ["Ga", 0.6616, 0.8336, 0.5967], ["Ga", 0.499, 0.0021, 0.5921], ["Ga", 0.6633, 0.3403, 0.5936], ["Ga", 0.8361, 0.6737, 0.5954], ["Ga", 0.8305, 0.1749, 0.5975], ["N", 0.1654, 0.6701, 0.5797], ["N", 0.3314, 0.0003, 0.5793], ["N", 0.1652, 0.1676, 0.5803], ["N", 0.3332, 0.5036, 0.5805], ["N", 0.4999, 0.8359, 0.58], ["N", 0.4961, 0.3358, 0.5805], ["N", 0.668, 0.6704, 0.5816], ["N", 0.8313, 0.0046, 0.5843], ["N", 0.6655, 0.1728, 0.581], ["N", 0.8319, 0.5055, 0.5804], ["N", 0.002, 0.8391, 0.5812], ["N", 0.9999, 0.3355, 0.5816], ["Ga", 0.1667, 0.6675, 0.5389], ["Ga", 0.3326, 0.9996, 0.5387], ["Ga", 0.1658, 0.1661, 0.5395], ["Ga", 0.3332, 0.5, 0.5394], ["Ga", 0.5005, 0.8334, 0.5392], ["Ga", 0.4995, 0.3337, 0.5392], ["Ga", 0.6673, 0.6676, 0.5401], ["Ga", 0.833, 0.0007, 0.5412], ["Ga", 0.6673, 0.1678, 0.5397], ["Ga", 0.833, 0.5013, 0.5393], ["Ga", 0.0003, 0.8344, 0.54], ["Ga", 0.9999, 0.3328, 0.54], ["N", 0.0, 0.5, 0.5259], ["N", 0.1667, 0.8333, 0.5259], ["N", 0.0, 0.0, 0.5259], ["N", 0.1667, 0.3333, 0.5259], ["N", 0.3333, 0.6667, 0.5259], ["N", 0.3333, 0.1667, 0.5259], ["N", 0.5, 0.5, 0.5259], ["N", 0.6667, 0.8333, 0.5259], ["N", 0.5, 0.0, 0.5259], ["N", 0.6667, 0.3333, 0.5259], ["N", 0.8333, 0.6667, 0.5259], ["N", 0.8333, 0.1667, 0.5259], ["Ga", 0.0, 0.5, 0.4845], ["Ga", 0.1667, 0.8333, 0.4845], ["Ga", 0.0, 0.0, 0.4845], ["Ga", 0.1667, 0.3333, 0.4845], ["Ga", 0.3333, 0.6667, 0.4845], ["Ga", 0.3333, 0.1667, 0.4845], ["Ga", 0.5, 0.5, 0.4845], ["Ga", 0.6667, 0.8333, 0.4845], ["Ga", 0.5, 0.0, 0.4845], ["Ga", 0.6667, 0.3333, 0.4845], ["Ga", 0.8333, 0.6667, 0.4845], ["Ga", 0.8333, 0.1667, 0.4845], ["N", 0.1667, 0.6667, 0.4709], ["N", 0.3333, 1.0, 0.4709], ["N", 0.1667, 0.1667, 0.4709], ["N", 0.3333, 0.5, 0.4709], ["N", 0.5, 0.8333, 0.4709], ["N", 0.5, 0.3333, 0.4709], ["N", 0.6667, 0.6667, 0.4709], ["N", 0.8333, 1.0, 0.4709], ["N", 0.6667, 0.1667, 0.4709], ["N", 0.8333, 0.5, 0.4709], ["N", 0.0, 0.8333, 0.4709], ["N", 1.0, 0.3333, 0.4709], ["Ga", 0.1667, 0.6667, 0.4294], ["Ga", 0.3333, 1.0, 0.4294], ["Ga", 0.1667, 0.1667, 0.4294], ["Ga", 0.3333, 0.5, 0.4294], ["Ga", 0.5, 0.8333, 0.4294], ["Ga", 0.5, 0.3333, 0.4294], ["Ga", 0.6667, 0.6667, 0.4294], ["Ga", 0.8333, 1.0, 0.4294], ["Ga", 0.6667, 0.1667, 0.4294], ["Ga", 0.8333, 0.5, 0.4294], ["Ga", 0.0, 0.8333, 0.4294], ["Ga", 1.0, 0.3333, 0.4294], ["N", 0.0, 0.5, 0.4159], ["N", 0.1667, 0.8333, 0.4159], ["N", 0.0, 0.0, 0.4159], ["N", 0.1667, 0.3333, 0.4159], ["N", 0.3333, 0.6667, 0.4159], ["N", 0.3333, 0.1667, 0.4159], ["N", 0.5, 0.5, 0.4159], ["N", 0.6667, 0.8333, 0.4159], ["N", 0.5, 0.0, 0.4159], ["N", 0.6667, 0.3333, 0.4159], ["N", 0.8333, 0.6667, 0.4159], ["N", 0.8333, 0.1667, 0.4159], ["Ga", 0.0, 0.5, 0.3744], ["Ga", 0.1667, 0.8333, 0.3744], ["Ga", 0.0, 0.0, 0.3744], ["Ga", 0.1667, 0.3333, 0.3744], ["Ga", 0.3333, 0.6667, 0.3744], ["Ga", 0.3333, 0.1667, 0.3744], ["Ga", 0.5, 0.5, 0.3744], ["Ga", 0.6667, 0.8333, 0.3744], ["Ga", 0.5, 0.0, 0.3744], ["Ga", 0.6667, 0.3333, 0.3744], ["Ga", 0.8333, 0.6667, 0.3744], ["Ga", 0.8333, 0.1667, 0.3744], ["N", 0.1667, 0.6667, 0.3608], ["N", 0.3333, 1.0, 0.3608], ["N", 0.1667, 0.1667, 0.3608], ["N", 0.3333, 0.5, 0.3608], ["N", 0.5, 0.8333, 0.3608], ["N", 0.5, 0.3333, 0.3608], ["N", 0.6667, 0.6667, 0.3608], ["N", 0.8333, 1.0, 0.3608], ["N", 0.6667, 0.1667, 0.3608], ["N", 0.8333, 0.5, 0.3608], ["N", 0.0, 0.8333, 0.3608], ["N", 1.0, 0.3333, 0.3608], ["H", 0.3333, 1.0, 0.3392], ["H", 0.1667, 0.1667, 0.3392], ["H", 0.3333, 0.5, 0.3392], ["H", 0.5, 0.8333, 0.3392], ["H", 0.6667, 0.6667, 0.3392], ["H", 0.6667, 0.1667, 0.3392], ["H", 0.8333, 0.5, 0.3392], ["H", 0.0, 0.8333, 0.3392], ["H", 1.0, 0.3333, 0.3392], ["Ga", 0.9952, 0.5031, 0.9999], ["Ga", 0.165, 0.8354, 0.0028], ["Ga", 0.9962, 0.9972, 0.0014], ["Ga", 0.1601, 0.3333, 0.9986], ["Ga", 0.3238, 0.6671, 0.9981], ["Ga", 0.3319, 0.1684, 0.0014], ["Ga", 0.5011, 0.4972, 0.9972], ["Ga", 0.658, 0.8264, 0.0003], ["Ga", 0.4982, 0.0007, 0.9999], ["Ga", 0.6627, 0.3312, 0.0013], ["Ga", 0.8302, 0.6671, 0.9988], ["Ga", 0.8263, 0.1621, 0.0026], ["N", 0.1634, 0.6675, 0.0146], ["N", 0.3326, 0.0022, 0.0143], ["N", 0.1625, 0.1684, 0.0133], ["N", 0.3306, 0.4999, 0.0101], ["N", 0.4928, 0.8294, 0.0136], ["N", 0.4956, 0.3335, 0.0144], ["N", 0.6617, 0.6627, 0.0136], ["N", 0.8276, 0.9931, 0.0139], ["N", 0.6633, 0.1643, 0.0147], ["N", 0.8284, 0.5007, 0.0136], ["N", 0.9966, 0.8326, 0.0142], ["N", 0.9952, 0.3341, 0.0131], ["Ga", 0.167, 0.6665, 0.0554], ["Ga", 0.3341, 0.0007, 0.0554], ["Ga", 0.1664, 0.1674, 0.0549], ["Ga", 0.334, 0.5005, 0.0535], ["Ga", 0.4988, 0.8324, 0.0546], ["Ga", 0.4997, 0.3343, 0.0551], ["Ga", 0.6659, 0.6656, 0.0545], ["Ga", 0.8321, 0.9982, 0.0553], ["Ga", 0.6657, 0.1662, 0.0555], ["Ga", 0.8329, 0.5006, 0.0547], ["Ga", 0.9988, 0.8326, 0.0553], ["Ga", 0.0001, 0.3342, 0.0548], ["N", 0.0, 0.5, 0.0686], ["N", 0.1667, 0.8333, 0.0686], ["N", 0.0, 0.0, 0.0686], ["N", 0.1667, 0.3333, 0.0686], ["N", 0.3333, 0.6667, 0.0686], ["N", 0.3333, 0.1667, 0.0686], ["N", 0.5, 0.5, 0.0686], ["N", 0.6667, 0.8333, 0.0686], ["N", 0.5, 0.0, 0.0686], ["N", 0.6667, 0.3333, 0.0686], ["N", 0.8333, 0.6667, 0.0686], ["N", 0.8333, 0.1667, 0.0686], ["Ga", 0.0, 0.5, 0.1101], ["Ga", 0.1667, 0.8333, 0.1101], ["Ga", 0.0, 0.0, 0.1101], ["Ga", 0.1667, 0.3333, 0.1101], ["Ga", 0.3333, 0.6667, 0.1101], ["Ga", 0.3333, 0.1667, 0.1101], ["Ga", 0.5, 0.5, 0.1101], ["Ga", 0.6667, 0.8333, 0.1101], ["Ga", 0.5, 0.0, 0.1101], ["Ga", 0.6667, 0.3333, 0.1101], ["Ga", 0.8333, 0.6667, 0.1101], ["Ga", 0.8333, 0.1667, 0.1101], ["N", 0.1667, 0.6667, 0.1236], ["N", 0.3333, 1.0, 0.1236], ["N", 0.1667, 0.1667, 0.1236], ["N", 0.3333, 0.5, 0.1236], ["N", 0.5, 0.8333, 0.1236], ["N", 0.5, 0.3333, 0.1236], ["N", 0.6667, 0.6667, 0.1236], ["N", 0.8333, 1.0, 0.1236], ["N", 0.6667, 0.1667, 0.1236], ["N", 0.8333, 0.5, 0.1236], ["N", 0.0, 0.8333, 0.1236], ["N", 1.0, 0.3333, 0.1236], ["Ga", 0.1667, 0.6667, 0.1651], ["Ga", 0.3333, 1.0, 0.1651], ["Ga", 0.1667, 0.1667, 0.1651], ["Ga", 0.3333, 0.5, 0.1651], ["Ga", 0.5, 0.8333, 0.1651], ["Ga", 0.5, 0.3333, 0.1651], ["Ga", 0.6667, 0.6667, 0.1651], ["Ga", 0.8333, 1.0, 0.1651], ["Ga", 0.6667, 0.1667, 0.1651], ["Ga", 0.8333, 0.5, 0.1651], ["Ga", 0.0, 0.8333, 0.1651], ["Ga", 1.0, 0.3333, 0.1651], ["N", 0.0, 0.5, 0.1787], ["N", 0.1667, 0.8333, 0.1787], ["N", 0.0, 0.0, 0.1787], ["N", 0.1667, 0.3333, 0.1787], ["N", 0.3333, 0.6667, 0.1787], ["N", 0.3333, 0.1667, 0.1787], ["N", 0.5, 0.5, 0.1787], ["N", 0.6667, 0.8333, 0.1787], ["N", 0.5, 0.0, 0.1787], ["N", 0.6667, 0.3333, 0.1787], ["N", 0.8333, 0.6667, 0.1787], ["N", 0.8333, 0.1667, 0.1787], ["Ga", 0.0, 0.5, 0.2201], ["Ga", 0.1667, 0.8333, 0.2201], ["Ga", 0.0, 0.0, 0.2201], ["Ga", 0.1667, 0.3333, 0.2201], ["Ga", 0.3333, 0.6667, 0.2201], ["Ga", 0.3333, 0.1667, 0.2201], ["Ga", 0.5, 0.5, 0.2201], ["Ga", 0.6667, 0.8333, 0.2201], ["Ga", 0.5, 0.0, 0.2201], ["Ga", 0.6667, 0.3333, 0.2201], ["Ga", 0.8333, 0.6667, 0.2201], ["Ga", 0.8333, 0.1667, 0.2201], ["N", 0.1667, 0.6667, 0.2337], ["N", 0.3333, 1.0, 0.2337], ["N", 0.1667, 0.1667, 0.2337], ["N", 0.3333, 0.5, 0.2337], ["N", 0.5, 0.8333, 0.2337], ["N", 0.5, 0.3333, 0.2337], ["N", 0.6667, 0.6667, 0.2337], ["N", 0.8333, 1.0, 0.2337], ["N", 0.6667, 0.1667, 0.2337], ["N", 0.8333, 0.5, 0.2337], ["N", 0.0, 0.8333, 0.2337], ["N", 1.0, 0.3333, 0.2337], ["H", 0.3333, 1.0, 0.2553], ["H", 0.1667, 0.1667, 0.2553], ["H", 0.3333, 0.5, 0.2553], ["H", 0.5, 0.8333, 0.2553], ["H", 0.6667, 0.6667, 0.2553], ["H", 0.6667, 0.1667, 0.2553], ["H", 0.8333, 0.5, 0.2553], ["H", 0.0, 0.8333, 0.2553], ["H", 1.0, 0.3333, 0.2553], ["O", 0.0333, 0.0132, 0.6357], ["O", 0.2139, 0.8427, 0.854], ["O", 0.1737, 0.4723, 0.7392], ["O", 0.4293, 0.9282, 0.7408], ["O", 0.9758, 0.5619, 0.9071], ["O", 0.5025, 0.3619, 0.8383], ["Nb", 0.5805, 0.442, 0.6656], ["Hf", 0.6791, 0.6714, 0.9356], ["O", 0.8123, 0.3303, 0.8616], ["Nb", 0.1095, 0.3955, 0.7025], ["O", 0.6098, 0.8025, 0.6341], ["O", 0.6965, 0.125, 0.7635], ["Hf", 0.9133, 0.9917, 0.8803], ["O", 0.6151, 0.8746, 0.7888], ["O", 0.2958, 0.6853, 0.9586], ["O", 0.1823, 0.0002, 0.6751], ["O", 0.916, 0.2592, 0.7166], ["Hf", 0.0228, 0.8309, 0.8221], ["O", 0.2998, 0.4128, 0.8651], ["Nb", 0.8023, 0.4635, 0.8915], ["O", 0.4973, 0.509, 0.6335], ["O", 0.8159, 0.933, 0.7461], ["O", 0.7101, 0.4095, 0.6841], ["Hf", 0.3347, 0.1702, 0.8184], ["O", 0.6016, 0.9471, 0.9064], ["Nb", 0.2548, 0.2495, 0.8836], ["O", 0.7582, 0.459, 0.8126], ["O", 0.6182, 0.7887, 0.9616], ["O", 0.4069, 0.3075, 0.6758], ["O", 0.885, 0.1565, 0.9067], ["Hf", 0.4964, 0.9811, 0.7814], ["O", 0.4985, 0.982, 0.9619], ["O", 0.0277, 0.7113, 0.6786], ["O", 0.5311, 0.4864, 0.9585], ["O", 0.4234, 0.7478, 0.8566], ["O", 0.3186, 0.8088, 0.9097], ["O", 0.7387, 0.9768, 0.8622], ["O", 0.87, 0.855, 0.6878], ["O", 0.2185, 0.5192, 0.8034], ["O", 0.6723, 0.3887, 0.6321], ["Nb", 0.5817, 0.7804, 0.8768], ["Hf", 0.6978, 0.8049, 0.7097], ["O", 0.9925, 0.5261, 0.6312], ["O", 0.0096, 0.5501, 0.963], ["O", 0.1748, 0.9928, 0.8062], ["O", 0.1169, 0.315, 0.9584], ["O", 0.0957, 0.1015, 0.9117], ["Hf", 0.2491, 0.6975, 0.8321], ["O", 0.2392, 0.2783, 0.8109], ["O", 0.5106, 0.772, 0.6928], ["O", 0.6335, 0.6812, 0.7434], ["O", 0.1842, 0.3162, 0.6322], ["O", 0.9944, 0.2168, 0.7672], ["Hf", 0.4648, 0.6538, 0.6558], ["Nb", 0.0818, 0.4138, 0.7753], ["O", 0.3186, 0.8311, 0.6796], ["Nb", 0.321, 0.9484, 0.885], ["Nb", 0.698, 0.7738, 0.7785], ["O", 0.6368, 0.3019, 0.964], ["Hf", 0.8306, 0.3775, 0.6548], ["O", 0.4709, 0.9974, 0.6304], ["O", 0.0214, 0.0214, 0.9609], ["O", 0.4978, 0.046, 0.8698], ["O", 0.3093, 0.6567, 0.6318], ["O", 0.4658, 0.1277, 0.7971], ["O", 0.0016, 0.4594, 0.6812], ["Hf", 0.6999, 0.1288, 0.8853], ["O", 0.83, 0.1263, 0.964], ["O", 0.4934, 0.0856, 0.6851], ["O", 0.9577, 0.309, 0.8158], ["O", 0.8642, 0.805, 0.7972], ["O", 0.1808, 0.8318, 0.634], ["O", 0.3426, 0.8206, 0.8003], ["O", 0.2573, 0.5486, 0.6811], ["O", 0.3323, 0.1425, 0.6318], ["O", 0.8102, 0.5688, 0.8599], ["Hf", 0.2006, 0.188, 0.6577], ["O", 0.7856, 0.8325, 0.9059], ["O", 0.6851, 0.9954, 0.7107], ["O", 0.8629, 0.7172, 0.6339], ["O", 0.0396, 0.6546, 0.8195], ["O", 0.6749, 0.5019, 0.9131], ["Nb", 0.6477, 0.5294, 0.8312], ["O", 0.3547, 0.0929, 0.915], ["Nb", 0.1806, 0.0123, 0.9385], ["Nb", 0.3468, 0.0002, 0.6558], ["O", 0.0971, 0.5076, 0.8506], ["O", 0.5094, 0.6805, 0.9108], ["O", 0.8293, 0.7038, 0.9612], ["O", 0.666, 0.2696, 0.9073], ["O", 0.631, 0.6652, 0.8569], ["Nb", 0.9169, 0.4517, 0.8265], ["O", 0.0634, 0.188, 0.8633], ["O", 0.596, 0.6011, 0.8001], ["O", 0.2937, 0.1265, 0.8618], ["O", 0.6033, 0.609, 0.6827], ["O", 0.1376, 0.2516, 0.6924], ["Nb", 0.976, 0.1584, 0.9418], ["O", 0.3674, 0.3356, 0.9133], ["O", 0.8147, 0.2187, 0.6346], ["O", 0.3273, 0.1659, 0.9617], ["O", 0.9696, 0.8897, 0.856], ["Hf", 0.4825, 0.8312, 0.939], ["Nb", 0.4885, 0.9337, 0.7044], ["Hf", 0.1542, 0.6461, 0.6601], ["O", 0.1251, 0.8668, 0.9116], ["Hf", 0.5216, 0.3105, 0.9351], ["O", 0.1623, 0.859, 0.9631], ["Nb", 0.9873, 0.8377, 0.6617], ["Hf", 0.1284, 0.6917, 0.9365], ["O", 0.9601, 0.4727, 0.779], ["Nb", 0.8323, 0.1166, 0.7439], ["Hf", 0.145, 0.3518, 0.8358]]}, "structure_after_r2scan": {"lattice_angstrom": [[9.567, 5.524, 0.0], [-9.567, 5.524, 0.0], [0.0, 0.0, 47.192]], "sites_fractional": [["Ga", 0.0009, 0.5024, 0.5923], ["Ga", 0.1695, 0.8335, 0.5942], ["Ga", 0.0039, 0.0019, 0.5964], ["Ga", 0.1699, 0.3331, 0.5949], ["Ga", 0.3329, 0.6681, 0.5929], ["Ga", 0.3337, 0.163, 0.5926], ["Ga", 0.5007, 0.5007, 0.594], ["Ga", 0.6623, 0.8309, 0.5968], ["Ga", 0.5006, 0.0002, 0.592], ["Ga", 0.6657, 0.3386, 0.5935], ["Ga", 0.8376, 0.6715, 0.5952], ["Ga", 0.8324, 0.1717, 0.5972], ["N", 0.1672, 0.668, 0.5799], ["N", 0.3327, 0.9977, 0.5793], ["N", 0.1673, 0.1653, 0.5805], ["N", 0.3348, 0.5011, 0.5807], ["N", 0.5008, 0.8336, 0.5802], ["N", 0.4979, 0.3334, 0.5806], ["N", 0.6693, 0.6683, 0.5816], ["N", 0.8329, 0.0017, 0.5843], ["N", 0.6674, 0.1709, 0.5811], ["N", 0.834, 0.5039, 0.5804], ["N", 0.0039, 0.8368, 0.5812], ["N", 0.0017, 0.3335, 0.5816], ["Ga", 0.167, 0.6674, 0.539], ["Ga", 0.3327, 0.9993, 0.5388], ["Ga", 0.1662, 0.1661, 0.5396], ["Ga", 0.3333, 0.4996, 0.5395], ["Ga", 0.5005, 0.8331, 0.5393], ["Ga", 0.4997, 0.3335, 0.5393], ["Ga", 0.6675, 0.6673, 0.5401], ["Ga", 0.8333, 0.0003, 0.5412], ["Ga", 0.6675, 0.1676, 0.5397], ["Ga", 0.8334, 0.5012, 0.5393], ["Ga", 0.0007, 0.8342, 0.5399], ["Ga", 0.0002, 0.3327, 0.54], ["N", 0.0, 0.5, 0.5259], ["N", 0.1667, 0.8333, 0.5259], ["N", 0.0, 0.0, 0.5259], ["N", 0.1667, 0.3333, 0.5259], ["N", 0.3333, 0.6667, 0.5259], ["N", 0.3333, 0.1667, 0.5259], ["N", 0.5, 0.5, 0.5259], ["N", 0.6667, 0.8333, 0.5259], ["N", 0.5, 0.0, 0.5259], ["N", 0.6667, 0.3333, 0.5259], ["N", 0.8333, 0.6667, 0.5259], ["N", 0.8333, 0.1667, 0.5259], ["Ga", 0.0, 0.5, 0.4845], ["Ga", 0.1667, 0.8333, 0.4845], ["Ga", 0.0, 0.0, 0.4845], ["Ga", 0.1667, 0.3333, 0.4845], ["Ga", 0.3333, 0.6667, 0.4845], ["Ga", 0.3333, 0.1667, 0.4845], ["Ga", 0.5, 0.5, 0.4845], ["Ga", 0.6667, 0.8333, 0.4845], ["Ga", 0.5, 0.0, 0.4845], ["Ga", 0.6667, 0.3333, 0.4845], ["Ga", 0.8333, 0.6667, 0.4845], ["Ga", 0.8333, 0.1667, 0.4845], ["N", 0.1667, 0.6667, 0.4709], ["N", 0.3333, 1.0, 0.4709], ["N", 0.1667, 0.1667, 0.4709], ["N", 0.3333, 0.5, 0.4709], ["N", 0.5, 0.8333, 0.4709], ["N", 0.5, 0.3333, 0.4709], ["N", 0.6667, 0.6667, 0.4709], ["N", 0.8333, 1.0, 0.4709], ["N", 0.6667, 0.1667, 0.4709], ["N", 0.8333, 0.5, 0.4709], ["N", 0.0, 0.8333, 0.4709], ["N", 1.0, 0.3333, 0.4709], ["Ga", 0.1667, 0.6667, 0.4294], ["Ga", 0.3333, 1.0, 0.4294], ["Ga", 0.1667, 0.1667, 0.4294], ["Ga", 0.3333, 0.5, 0.4294], ["Ga", 0.5, 0.8333, 0.4294], ["Ga", 0.5, 0.3333, 0.4294], ["Ga", 0.6667, 0.6667, 0.4294], ["Ga", 0.8333, 1.0, 0.4294], ["Ga", 0.6667, 0.1667, 0.4294], ["Ga", 0.8333, 0.5, 0.4294], ["Ga", 0.0, 0.8333, 0.4294], ["Ga", 1.0, 0.3333, 0.4294], ["N", 0.0, 0.5, 0.4159], ["N", 0.1667, 0.8333, 0.4159], ["N", 0.0, 0.0, 0.4159], ["N", 0.1667, 0.3333, 0.4159], ["N", 0.3333, 0.6667, 0.4159], ["N", 0.3333, 0.1667, 0.4159], ["N", 0.5, 0.5, 0.4159], ["N", 0.6667, 0.8333, 0.4159], ["N", 0.5, 0.0, 0.4159], ["N", 0.6667, 0.3333, 0.4159], ["N", 0.8333, 0.6667, 0.4159], ["N", 0.8333, 0.1667, 0.4159], ["Ga", 0.0, 0.5, 0.3744], ["Ga", 0.1667, 0.8333, 0.3744], ["Ga", 0.0, 0.0, 0.3744], ["Ga", 0.1667, 0.3333, 0.3744], ["Ga", 0.3333, 0.6667, 0.3744], ["Ga", 0.3333, 0.1667, 0.3744], ["Ga", 0.5, 0.5, 0.3744], ["Ga", 0.6667, 0.8333, 0.3744], ["Ga", 0.5, 0.0, 0.3744], ["Ga", 0.6667, 0.3333, 0.3744], ["Ga", 0.8333, 0.6667, 0.3744], ["Ga", 0.8333, 0.1667, 0.3744], ["N", 0.1667, 0.6667, 0.3608], ["N", 0.3333, 1.0, 0.3608], ["N", 0.1667, 0.1667, 0.3608], ["N", 0.3333, 0.5, 0.3608], ["N", 0.5, 0.8333, 0.3608], ["N", 0.5, 0.3333, 0.3608], ["N", 0.6667, 0.6667, 0.3608], ["N", 0.8333, 1.0, 0.3608], ["N", 0.6667, 0.1667, 0.3608], ["N", 0.8333, 0.5, 0.3608], ["N", 0.0, 0.8333, 0.3608], ["N", 1.0, 0.3333, 0.3608], ["H", 0.3333, 1.0, 0.3392], ["H", 0.1667, 0.1667, 0.3392], ["H", 0.3333, 0.5, 0.3392], ["H", 0.5, 0.8333, 0.3392], ["H", 0.6667, 0.6667, 0.3392], ["H", 0.6667, 0.1667, 0.3392], ["H", 0.8333, 0.5, 0.3392], ["H", 0.0, 0.8333, 0.3392], ["H", 1.0, 0.3333, 0.3392], ["Ga", 0.9984, 0.5035, 0.9998], ["Ga", 0.1684, 0.8349, 0.0031], ["Ga", 0.9999, 0.9972, 0.0013], ["Ga", 0.164, 0.3337, 0.9988], ["Ga", 0.328, 0.6668, 0.9983], ["Ga", 0.3351, 0.1678, 0.0013], ["Ga", 0.5052, 0.4968, 0.9972], ["Ga", 0.6618, 0.8259, 0.0004], ["Ga", 0.5018, 0.0001, 0.9997], ["Ga", 0.6663, 0.3309, 0.0015], ["Ga", 0.8342, 0.6677, 0.9991], ["Ga", 0.8304, 0.1626, 0.0022], ["N", 0.1671, 0.6675, 0.0146], ["N", 0.3363, 0.002, 0.0142], ["N", 0.166, 0.1685, 0.0133], ["N", 0.3345, 0.4998, 0.0103], ["N", 0.4966, 0.8292, 0.0135], ["N", 0.4989, 0.3328, 0.0143], ["N", 0.6653, 0.6625, 0.0137], ["N", 0.8312, 0.9935, 0.0137], ["N", 0.6668, 0.1636, 0.0147], ["N", 0.832, 0.5009, 0.0136], ["N", 0.0006, 0.8333, 0.0143], ["N", 0.9989, 0.3346, 0.0129], ["Ga", 0.1673, 0.6665, 0.0554], ["Ga", 0.3346, 0.0007, 0.0553], ["Ga", 0.1668, 0.1675, 0.0549], ["Ga", 0.3344, 0.5005, 0.0535], ["Ga", 0.4992, 0.8325, 0.0546], ["Ga", 0.5, 0.3341, 0.0551], ["Ga", 0.6663, 0.6656, 0.0546], ["Ga", 0.8325, 0.9982, 0.0552], ["Ga", 0.6661, 0.166, 0.0555], ["Ga", 0.8333, 0.5007, 0.0548], ["Ga", 0.9992, 0.8327, 0.0554], ["Ga", 0.0003, 0.3342, 0.0547], ["N", 0.0, 0.5, 0.0686], ["N", 0.1667, 0.8333, 0.0686], ["N", 0.0, 0.0, 0.0686], ["N", 0.1667, 0.3333, 0.0686], ["N", 0.3333, 0.6667, 0.0686], ["N", 0.3333, 0.1667, 0.0686], ["N", 0.5, 0.5, 0.0686], ["N", 0.6667, 0.8333, 0.0686], ["N", 0.5, 0.0, 0.0686], ["N", 0.6667, 0.3333, 0.0686], ["N", 0.8333, 0.6667, 0.0686], ["N", 0.8333, 0.1667, 0.0686], ["Ga", 0.0, 0.5, 0.1101], ["Ga", 0.1667, 0.8333, 0.1101], ["Ga", 0.0, 0.0, 0.1101], ["Ga", 0.1667, 0.3333, 0.1101], ["Ga", 0.3333, 0.6667, 0.1101], ["Ga", 0.3333, 0.1667, 0.1101], ["Ga", 0.5, 0.5, 0.1101], ["Ga", 0.6667, 0.8333, 0.1101], ["Ga", 0.5, 0.0, 0.1101], ["Ga", 0.6667, 0.3333, 0.1101], ["Ga", 0.8333, 0.6667, 0.1101], ["Ga", 0.8333, 0.1667, 0.1101], ["N", 0.1667, 0.6667, 0.1236], ["N", 0.3333, 1.0, 0.1236], ["N", 0.1667, 0.1667, 0.1236], ["N", 0.3333, 0.5, 0.1236], ["N", 0.5, 0.8333, 0.1236], ["N", 0.5, 0.3333, 0.1236], ["N", 0.6667, 0.6667, 0.1236], ["N", 0.8333, 1.0, 0.1236], ["N", 0.6667, 0.1667, 0.1236], ["N", 0.8333, 0.5, 0.1236], ["N", 0.0, 0.8333, 0.1236], ["N", 1.0, 0.3333, 0.1236], ["Ga", 0.1667, 0.6667, 0.1651], ["Ga", 0.3333, 1.0, 0.1651], ["Ga", 0.1667, 0.1667, 0.1651], ["Ga", 0.3333, 0.5, 0.1651], ["Ga", 0.5, 0.8333, 0.1651], ["Ga", 0.5, 0.3333, 0.1651], ["Ga", 0.6667, 0.6667, 0.1651], ["Ga", 0.8333, 1.0, 0.1651], ["Ga", 0.6667, 0.1667, 0.1651], ["Ga", 0.8333, 0.5, 0.1651], ["Ga", 0.0, 0.8333, 0.1651], ["Ga", 1.0, 0.3333, 0.1651], ["N", 0.0, 0.5, 0.1787], ["N", 0.1667, 0.8333, 0.1787], ["N", 0.0, 0.0, 0.1787], ["N", 0.1667, 0.3333, 0.1787], ["N", 0.3333, 0.6667, 0.1787], ["N", 0.3333, 0.1667, 0.1787], ["N", 0.5, 0.5, 0.1787], ["N", 0.6667, 0.8333, 0.1787], ["N", 0.5, 0.0, 0.1787], ["N", 0.6667, 0.3333, 0.1787], ["N", 0.8333, 0.6667, 0.1787], ["N", 0.8333, 0.1667, 0.1787], ["Ga", 0.0, 0.5, 0.2201], ["Ga", 0.1667, 0.8333, 0.2201], ["Ga", 0.0, 0.0, 0.2201], ["Ga", 0.1667, 0.3333, 0.2201], ["Ga", 0.3333, 0.6667, 0.2201], ["Ga", 0.3333, 0.1667, 0.2201], ["Ga", 0.5, 0.5, 0.2201], ["Ga", 0.6667, 0.8333, 0.2201], ["Ga", 0.5, 0.0, 0.2201], ["Ga", 0.6667, 0.3333, 0.2201], ["Ga", 0.8333, 0.6667, 0.2201], ["Ga", 0.8333, 0.1667, 0.2201], ["N", 0.1667, 0.6667, 0.2337], ["N", 0.3333, 1.0, 0.2337], ["N", 0.1667, 0.1667, 0.2337], ["N", 0.3333, 0.5, 0.2337], ["N", 0.5, 0.8333, 0.2337], ["N", 0.5, 0.3333, 0.2337], ["N", 0.6667, 0.6667, 0.2337], ["N", 0.8333, 1.0, 0.2337], ["N", 0.6667, 0.1667, 0.2337], ["N", 0.8333, 0.5, 0.2337], ["N", 0.0, 0.8333, 0.2337], ["N", 1.0, 0.3333, 0.2337], ["H", 0.3333, 1.0, 0.2553], ["H", 0.1667, 0.1667, 0.2553], ["H", 0.3333, 0.5, 0.2553], ["H", 0.5, 0.8333, 0.2553], ["H", 0.6667, 0.6667, 0.2553], ["H", 0.6667, 0.1667, 0.2553], ["H", 0.8333, 0.5, 0.2553], ["H", 0.0, 0.8333, 0.2553], ["H", 1.0, 0.3333, 0.2553], ["O", 0.0391, 0.0064, 0.6354], ["O", 0.2272, 0.8337, 0.8537], ["O", 0.1808, 0.4625, 0.7386], ["O", 0.439, 0.9163, 0.741], ["O", 0.991, 0.5594, 0.9065], ["O", 0.5179, 0.3491, 0.8389], ["Nb", 0.5866, 0.4335, 0.6656], ["Hf", 0.6864, 0.6662, 0.9359], ["O", 0.83, 0.3287, 0.8623], ["Nb", 0.1154, 0.3841, 0.7021], ["O", 0.6108, 0.7954, 0.6341], ["O", 0.7112, 0.1103, 0.7643], ["Hf", 0.9264, 0.9868, 0.8805], ["O", 0.6293, 0.8579, 0.7891], ["O", 0.3042, 0.6835, 0.9587], ["O", 0.1883, 0.9937, 0.675], ["O", 0.9227, 0.245, 0.7159], ["Hf", 0.0365, 0.8197, 0.8233], ["O", 0.3179, 0.4016, 0.8641], ["Nb", 0.8157, 0.4609, 0.8918], ["O", 0.5007, 0.5008, 0.6336], ["O", 0.8285, 0.9205, 0.7459], ["O", 0.7129, 0.3977, 0.6843], ["Hf", 0.3503, 0.1576, 0.8183], ["O", 0.6152, 0.9456, 0.9069], ["Nb", 0.2706, 0.2403, 0.8837], ["O", 0.7755, 0.45, 0.8146], ["O", 0.6268, 0.7872, 0.9616], ["O", 0.4125, 0.2993, 0.6755], ["O", 0.8986, 0.1535, 0.9064], ["Hf", 0.5115, 0.9664, 0.7812], ["O", 0.5055, 0.9794, 0.9618], ["O", 0.0326, 0.7032, 0.6785], ["O", 0.5398, 0.4847, 0.9589], ["O", 0.4373, 0.7441, 0.8571], ["O", 0.3307, 0.8072, 0.9097], ["O", 0.7521, 0.9721, 0.8624], ["O", 0.8772, 0.8484, 0.6874], ["O", 0.2343, 0.5085, 0.8028], ["O", 0.6782, 0.3822, 0.6322], ["Nb", 0.5969, 0.7749, 0.8769], ["Hf", 0.7039, 0.7911, 0.7094], ["O", 0.9955, 0.5195, 0.6314], ["O", 0.0167, 0.5503, 0.9628], ["O", 0.1881, 0.9798, 0.807], ["O", 0.1286, 0.3148, 0.9585], ["O", 0.1083, 0.0988, 0.9118], ["Hf", 0.2643, 0.6875, 0.8323], ["O", 0.256, 0.2658, 0.8099], ["O", 0.5148, 0.7598, 0.6931], ["O", 0.6471, 0.6673, 0.7432], ["O", 0.1867, 0.3102, 0.6325], ["O", 0.0081, 0.2061, 0.7666], ["Hf", 0.4682, 0.6445, 0.6557], ["Nb", 0.0964, 0.4032, 0.775], ["O", 0.324, 0.8218, 0.6795], ["Nb", 0.3334, 0.945, 0.8844], ["Nb", 0.7134, 0.7595, 0.7782], ["O", 0.6468, 0.3007, 0.9642], ["Hf", 0.8356, 0.3692, 0.6549], ["O", 0.4748, 0.9909, 0.6304], ["O", 0.0288, 0.0192, 0.9609], ["O", 0.5107, 0.0398, 0.8697], ["O", 0.3126, 0.65, 0.6318], ["O", 0.4801, 0.1109, 0.7977], ["O", 0.0074, 0.4497, 0.6813], ["Hf", 0.7128, 0.1243, 0.8856], ["O", 0.8422, 0.1304, 0.9638], ["O", 0.4996, 0.0743, 0.6854], ["O", 0.9743, 0.2955, 0.8155], ["O", 0.8769, 0.7884, 0.798], ["O", 0.1834, 0.8255, 0.6341], ["O", 0.3574, 0.8057, 0.8001], ["O", 0.2623, 0.5383, 0.6807], ["O", 0.3377, 0.1355, 0.6317], ["O", 0.8182, 0.5672, 0.8614], ["Hf", 0.2063, 0.181, 0.6572], ["O", 0.7943, 0.8255, 0.9054], ["O", 0.6924, 0.9822, 0.7111], ["O", 0.8674, 0.7105, 0.6338], ["O", 0.0548, 0.6436, 0.8203], ["O", 0.6874, 0.4975, 0.9141], ["Nb", 0.66, 0.519, 0.8313], ["O", 0.364, 0.0899, 0.9146], ["Nb", 0.19, 0.0092, 0.9386], ["Nb", 0.3517, 0.9917, 0.6562], ["O", 0.1148, 0.4945, 0.8502], ["O", 0.5202, 0.6771, 0.911], ["O", 0.8379, 0.7038, 0.9614], ["O", 0.6761, 0.2655, 0.9069], ["O", 0.6391, 0.6571, 0.8563], ["Nb", 0.9361, 0.4402, 0.8264], ["O", 0.0805, 0.1801, 0.8632], ["O", 0.609, 0.5839, 0.7994], ["O", 0.3062, 0.1136, 0.8616], ["O", 0.6108, 0.602, 0.6825], ["O", 0.1449, 0.2408, 0.6926], ["Nb", 0.9878, 0.1584, 0.9419], ["O", 0.3802, 0.3331, 0.9133], ["O", 0.8193, 0.2108, 0.6348], ["O", 0.3346, 0.1621, 0.9616], ["O", 0.9838, 0.8855, 0.8564], ["Hf", 0.4923, 0.8294, 0.9389], ["Nb", 0.4969, 0.9231, 0.7044], ["Hf", 0.1585, 0.6371, 0.6603], ["O", 0.1355, 0.8643, 0.9115], ["Hf", 0.5343, 0.3071, 0.9347], ["O", 0.1702, 0.8569, 0.9633], ["Nb", 0.994, 0.8303, 0.6613], ["Hf", 0.1389, 0.6901, 0.9366], ["O", 0.9747, 0.462, 0.7798], ["Nb", 0.8456, 0.1037, 0.7437], ["Hf", 0.1637, 0.3394, 0.835]]}, "definitions": "The barrier for holes is the channel's valence edge less the insulator's, and that for electrons is the insulator's conduction edge less the channel's. By our own rule, the glass's valence edge passes over one filled level for every 20 anions, which in oxides usually puts it 0.2 to 0.7 eV under the highest, and with nitrogen can put it further. Its conduction edge passes over up to as many empty levels that are spread over fewer than ten atoms.", "run_times": ["r²SCAN and HSE06 on the channel's crystal (4 atoms): 11 s on 16 vCPUs (Intel Xeon).", "melt, quench and vibrations of the glass with PET-MAD, 6 runs (104 atoms): 812 to 905 s each on 4 vCPUs (Intel Xeon).", "r²SCAN relaxation of the glass in the DFT code, 6 runs (104 atoms): 256 to 833 s each on 16 vCPUs (AMD EPYC, Intel Xeon).", "levels of the glass in the DFT code, once with HSE06 and twice with dielectric-dependent PBE0, 6 runs (104 atoms): 394 to 778 s each on 16 vCPUs (AMD EPYC, Intel Xeon).", "melt and quench of the insulator on the channel with PET-MAD, 10 runs (281 atoms): 867 to 1,239 s each on 16 vCPUs (AMD EPYC, Intel Xeon).", "r²SCAN relaxation of the stack in the DFT code, 10 runs (371 atoms): 460 to 1,117 s each on 16 vCPUs (AMD EPYC, Intel Xeon)."]}